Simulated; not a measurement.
{"formula": "Zr3SiO8", "space_group": "I-42m", "property": "lattice thermal conductivity", "of": {"temperature_K": 300}, "method": {"name": "the phonons' Boltzmann equation by relaxation times, with three-phonon and isotope scattering, and wave-like tunnelling between branches, on forces from r²SCAN", "program": "The DFT code and phono3py 4.13, with our own scripts for the force constants", "known_error": "In our tests near 300 K, some in PBEsol, crystals that were too anharmonic for this method or had imaginary modes came out at 0.3 to 4 times the measured value."}, "notes": ["The crystal is taken as perfectly ordered, and any mixing of its elements on one kind of site, as in a solid solution, would usually lower the conductivity, and greatly if their masses differ widely.", "Wavevectors q are in the reciprocal axes of the conventional cell.", "The remaining notes are on the crystal's structure and ground state.", "The gap in r²SCAN is typically 20 to 30% too narrow, by our tests."], "caution": "Some of these results are doubtful; see the notes after them.", "structure": {"cell": {"a": 4.966, "c": 10.455}, "sites": [["Zr", "2a", 0, 0, 0], ["Zr", "4d", 0, 0.5, 0.25], ["Si", "2b", 0, 0, 0.5], ["O", "8i", 0.1893, 0.1893, 0.1613], ["O", "8i", 0.201, 0.201, 0.4161]], "relaxed_in": "r²SCAN", "starting_structure": "a calculated one from the Open Quantum Materials Database"}, "values": {"conductivity_W_per_m_K": null}, "ground_state": {"method": "r²SCAN", "program": "dft", "energy_above_hull_meV_per_atom": 47, "magnetic_order": "none"}, "notes_on_the_results": {"notes": ["The conductivity isn't settled, since the fitted force constants give imaginary phonons, among them one of 18i cm⁻¹ at q = (0, 0, 1/2) (in the Brillouin zone of I-42m), with 63% of its kinetic energy on Zr and 31% on O, so the crystal may be unstable at 0 K in this method, though the error from the fit or the k-points can be as large in a soft mode.", "With the imaginary modes simply left out, phono3py gives 4.6 W/(m K) at 300 K, as a mean over directions, with principal values from 4.1 to 4.9. That is by relaxation times and tunnelling, and without four-phonon scattering. It may be far off, and counts as no value. In our test in DFT, five real crystals with modes of up to 110i cm⁻¹ came out at 0.3 to 1.9 times their measured conductivities.", "A separate calculation of its harmonic spectrum, by frozen waves, found no imaginary mode at its own wavevectors."]}, "run_times": {"this_property": ["Drawing of randomly displaced supercells: 2 s on 4 vCPUs (Intel Xeon).", "r²SCAN single point, 38 runs: from 6 s to 12 s (both of those: 60 atoms, 2×2×2 k-mesh) on 16 vCPUs (AMD EPYC), summing to 5.8 min.", "r²SCAN single point, 84 runs: from 10 s (36 atoms, 6 k-points) to 33 s (60 atoms, 6 k-points) on 4 vCPUs, summing to 25 min.", "r²SCAN DFPT permittivity and Born charges with their ground state (12 atoms, 75 k-points, 75-point k-mesh for the density and further k-points of its own for the field's response): 15 s on 4 vCPUs (AMD EPYC 9R45).", "phono3py, harmonic phonons, after a fit of force constants to given forces (12 atoms, 810 q-points): 48 s on 16 vCPUs (AMD EPYC).", "phono3py, phonon Boltzmann transport by relaxation times with three-phonon scattering, after a fit of force constants to given forces (12 atoms, 810 q-points): 2.0 min on 16 vCPUs (AMD EPYC).", "Together these used 3.9 vCPU-hours."]}}